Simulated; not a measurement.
{"formula": "TlCoCrSe3", "space_group": "P2_1/m", "property": "magnetic ordering temperature, exchange couplings and magnons", "method": {"name": "r²SCAN linear response, with a classical Monte Carlo", "program": "The DFT code and UppASD 6.0.2"}, "notes": ["These values belong to the calculated collinear order, which may well not be the real one, and another order would have others.", "The spins are turned slightly, with all the electrons free to relax, and the energy is mapped on E = −Σ J e·e over pairs of unit vectors, so a positive J favours parallel spins.", "The model leaves out anisotropy, which can hold a collinear order against a small gain.", "The Curie–Weiss temperature is much rougher than an ordering temperature, and can have the wrong sign where couplings compete.", "A coupling's neighbours are the number of such pairs that an atom of its first site has, on average.", "An element's sites are numbered as they come in the structure.", "The values leave out spin–orbit coupling.", "The remaining notes are on the crystal's structure and ground state.", "r²SCAN's large moments can open a gap in a chalcogenide or pnictide of Fe, Co or Ni that is really a metal, as FeSe is, though a real gap may also be over twice as wide.", "r²SCAN can choose the wrong magnetic order, or give one to a crystal that really has none."], "caution": "Some of these results are doubtful; see the notes after them.", "values": {"neel_temperature_K": null, "mean_field_temperature_K": null, "curie_weiss_temperature_K": -293, "model_keeps_the_order": false, "magnon_bandwidth_meV": null, "mean_spins_with_what_they_induce_μB": {"Co": 2.62, "Cr": 2.92}, "chief_couplings": [{"pair": "Co–Co", "distance_Å": 2.73, "neighbours": 2, "spins": "opposed", "J_meV": -39.6}, {"pair": "Co–Co", "distance_Å": 3.81, "neighbours": 2, "spins": "parallel", "J_meV": -40.3}, {"pair": "Co–Co", "distance_Å": 7.63, "neighbours": 2, "spins": "parallel", "J_meV": 3.4}, {"pair": "Co–Co", "distance_Å": 10.27, "neighbours": 4, "spins": "opposed", "J_meV": -0.6}, {"pair": "Co–Cr", "distance_Å": 3.19, "neighbours": 2, "spins": "opposed", "J_meV": -18.6}, {"pair": "Co–Cr", "distance_Å": 4.49, "neighbours": 1, "spins": "parallel", "J_meV": -2.1}, {"pair": "Cr–Cr", "distance_Å": 3.71, "neighbours": 2, "spins": "parallel", "J_meV": 17.6}, {"pair": "Cr–Cr", "distance_Å": 3.81, "neighbours": 2, "spins": "parallel", "J_meV": 17.4}]}, "structure": {"cell": {"a": 8.498, "b": 3.814, "c": 10.175, "beta": 119.4}, "sites": [["Tl", "2e", 0.0181, 0.25, 0.2407], ["Co", "2e", 0.5294, 0.25, 0.6056], ["Cr", "2e", 0.4688, 0.25, 0.1418], ["Se", "2e", 0.3317, 0.25, 0.8609], ["Se", "2e", 0.6654, 0.25, 0.4442], ["Se", "2e", 0.7423, 0.25, 0.8659]], "relaxed_in": "r²SCAN", "starting_structure": "a calculated one from the Alexandria database"}, "ground_state": {"method": "r²SCAN", "program": "dft", "energy_above_hull_meV_per_atom": 18, "magnetic_order": "antiferromagnetic"}, "notes_on_the_results": {"notes": ["In this calculation it is an insulator, with a gap of 0.41 eV. That is judged on a k-mesh, between whose points so narrow a gap may close. The moment on Se3 (0.13 μB) counts as induced, and not as a spin. Induced moments are by Hirshfeld's partitioning.", "All of one atom's couplings add up to: Co +46.6, Cr +111 meV. In such a sum each counts as positive where it favours this order. The model fades them out between 7 and 14 Å, and each sum is of the faded ones, though the chief couplings are given whole. In the model, parallel spins lie 83 meV per spin above this order, with the structure held.", "Cooled in UppASD, the model ends in a spiral or canted state, 6.8 meV per spin below this order. That gain is 14.7% of the cooled state's energy. In that state the Co–Co pairs at 2.73 Å that are opposed in this order have a mean cosine of −0.36, and the Co–Co pairs at 3.81 Å that are parallel in this order have a mean cosine of −0.52.", "In a classical Monte Carlo (UppASD) the cooled state orders at 128 K, against 375 K in mean field. Since that state isn't the collinear order that was calculated, neither of its temperatures is given as a value. Couplings from small turns may not hold so far from the calculated order, so they suggest only that turning some spins would lower it. In one direction its order has next to no stiffness, since its layers or chains are hardly coupled or since couplings cancel, and a lone layer or chain of such spins never quite orders. So the Monte Carlo's figure is only an estimate: the temperature at which the order spreads across the finite sample that was simulated, or across one of its layers. Whether and where the real crystal orders would depend on its anisotropy and on quantum fluctuations, which are left out.", "The response is on a k-mesh of 56 points, with a smearing of 0.05 eV.", "With the same couplings, quantum spins that all had one S would have mean-field and Curie–Weiss temperatures (S + 1)/S times as large as these classical ones. But the model's moments differ in size, and if the real spins do too, no such factor holds.", "For Cr, Mn, Fe and Ni, r²SCAN's couplings are usually too strong (judging by Alaei et al., arXiv:2504.15764). Classical spins order too low, which partly hides that in the temperature.", "The remaining notes are on the crystal's structure and ground state.", "The crystal's relaxation moved far from the starting structure.", "The ground state's band edges weren't searched for again with spin–orbit coupling, so its gap with that may be too wide."]}, "run_times": {"this_property": ["r²SCAN single point (24 atoms, 30 k-points, spin-polarised, light settings): 20 s on 16 vCPUs (Intel Xeon).", "r²SCAN single point with exchange couplings (24 atoms, 56 k-points, spin-polarised): 6.0 min on 16 vCPUs (Intel Xeon).", "UppASD, classical Heisenberg Monte Carlo temperature scan with the model's ground state (8 spins and 620 couplings per cell, supercells of some thousands of spins): 5.6 min on 2 vCPUs (AMD EPYC).", "Together these used 1.9 vCPU-hours."]}}